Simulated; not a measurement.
{"formula": "Zr4CuO2", "space_group": "Cmcm", "property": "relaxed structure and formation energy", "method": {"name": "r²SCAN", "program": "dft", "known_error": "On compounds other than oxides and halides in our tests, it missed measured formation enthalpies by 0.06 eV per atom and volumes by 1.6% on average. Its competing phases and elements may have used any of our builds. Put on one zero, their energies agreed within 0.13 meV per atom in nine of ten, but about one magnetic run in fifty ended in another state."}, "notes": ["A learned potential took the relaxation's first steps, and DFT finished it. No distortion of lower symmetry was looked for, except any that an order of spins or orbitals brings, so the crystal may be unstable against one.", "The hull is built from a list of measured and predicted phases of these elements, in the same method. Most of those were relaxed by a learned potential and then loosely by DFT, which in a few left the potential's cell as it was.", "In our tests the cohesive energies of 22 transition metals missed by 0.4 eV per atom on average, and a compound carries its elements' errors in proportion.", "The states at the Fermi level are averaged over about 0.1 eV.", "A label such as Zr1 counts that element's sites, in the structure's order.", "The formation energy is relative to ω-Zr (lower in r²SCAN than its usual form), fcc Cu and O₂ molecules.", "Our list of phases has no other structure of this formula, so none was compared.", "r²SCAN binds monovalent Cu in oxides too weakly against divalent Cu and the metal, by about 0.1 eV for each Cu atom in our test against measurement. So it makes Cu₂O unstable against CuO and Cu, though the real one is stable."], "values": {"formation_energy_eV_per_atom": -1.695, "energy_above_hull_meV_per_atom": 52, "cohesive_energy_eV_per_atom": 6.31, "band_gap_eV": 0.0, "states_at_fermi_level_per_eV_per_atom": 0.45, "unenhanced_sommerfeld_coefficient_mJ_per_K2_per_mol_of_atoms": 1.05, "density_g_per_cm3": 7.21, "volume_Å3_per_atom": 15.16, "magnetic_order": "none", "dimensions_of_bonding": 3, "is_polar": false, "nearest_neighbours_Å": {"Zr–O": 2.21, "Zr–Cu": 2.65}, "neighbours": {"Zr1": "4 O at 2.30 Å, 2 Cu at 3.12 Å and 12 Zr (2 at 3.14, 4 at 3.35 and 6 at 3.39 Å)", "Zr2": "2 O at 2.21 Å (147° apart), 2 Cu at 2.65 Å and 10 Zr (4 at 3.18 and 6 at 3.39 Å)", "Zr3": "3 O (1 at 2.30 and 2 at 2.33 Å), 2 Cu at 2.69 Å and 10 Zr at 2.99 to 3.39 Å", "Cu": "8 Zr (2 at 2.65, 4 at 2.69 and 2 at 3.12 Å)", "O": "6 Zr (1 at 2.21, 3 at 2.30 and 2 at 2.33 Å) [OZr₆ octahedron, angles 80 to 97°]"}, "shortest_distances_of_other_pairs_Å": {"Cu–Cu": 3.39}, "lowest_mixture_of_other_formulas": [{"formula": "Zr4Cu2O", "space_group": "Fd-3m", "share_of_atoms": 0.5, "formation_energy_eV_per_atom": -0.984, "structure_is_by_analogy": true}, {"formula": "ZrO", "space_group": "P-62m", "share_of_atoms": 0.286, "formation_energy_eV_per_atom": -2.905, "structure_is_by_analogy": true}, {"formula": "Zr2O", "space_group": "P-31m", "share_of_atoms": 0.214, "formation_energy_eV_per_atom": -1.985, "structure_is_from": "OQMD"}], "energy_above_that_mixture_meV_per_atom": 52}, "structure": {"cell": {"a": 3.395, "b": 11.008, "c": 11.356}, "sites": [["Zr", "4a", 0, 0, 0], ["Zr", "4c", 0, 0.4328, 0.25], ["Zr", "8f", 0, 0.2627, 0.6076], ["Cu", "4c", 0, 0.1177, 0.25], ["O", "8f", 0, 0.3752, 0.0635]], "relaxed_in": "r²SCAN", "before_relaxation": {"source": "a calculated one from the Alexandria database", "space_group": "Cmcm", "cell": {"a": 3.426, "b": 11.075, "c": 11.426}, "sites": [["Zr", "4a", 0, 0, 0], ["Zr", "4c", 0, 0.4322, 0.25], ["Zr", "8f", 0, 0.2619, 0.6079], ["Cu", "4c", 0, 0.1173, 0.25], ["O", "8f", 0, 0.3745, 0.0633]]}}, "notes_on_the_results": {"notes": ["Through its 4 O, Zr1 shares edges with 4 Zr, and corners with 12 Zr (Zr–O–Zr 93 to 174°). Through its 2 O, Zr2 shares corners with 10 Zr (Zr–O–Zr 89 to 164°). Through its 3 O, Zr3 shares edges with 3 Zr, and corners with 9 Zr (Zr–O–Zr 89 to 174°). That count leaves out Cu.", "The relaxed crystal is itself among the listed phases, one from Alexandria.", "No lower state came from starting with parallel spins."]}, "run_times": {"relaxation_and_ground_state": ["The learned potential PET-MAD, first guess at the structure, which DFT may not use (14 atoms): 12 s on 4 vCPUs (AMD EPYC).", "r²SCAN single point, 2 runs (14 atoms): 15 s (48 k-points, spin-polarised) and 17 s (225 k-points, light settings) on 4 vCPUs (AMD EPYC).", "r²SCAN single point, 3 runs (14 atoms): from 9 s to 11 s (both of those: 225 k-points, spin-polarised, light settings) on 16 vCPUs (AMD EPYC), summing to 30 s.", "r²SCAN relaxation (14 atoms, 192 k-points, 6 steps): 16 s on 16 vCPUs (AMD EPYC).", "r²SCAN single point with band energies (14 atoms, 216 k-points, bands at 206 k-points): 17 s on 16 vCPUs (AMD EPYC).", "Together these used 20 vCPU-minutes."]}}